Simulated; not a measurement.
{"formula": "RuIr2Ga3", "space_group": "Cmmm", "property": "Mössbauer parameters", "of": {"nucleus": "193Ir"}, "method": {"name": "r²SCAN", "program": "dft", "known_error": "These runs use's own PAW data, which differ from the ground state's."}, "notes": ["Spin–orbit coupling is left out, which can move the gradients at and beside Ir. In our tests it moved some heavy elements' by next to nothing, and Bi's in Bi₂Se₃ by over half."], "caution": "Some of these results are doubtful; see the notes after them.", "values": {"sites": {"Ir1": {"isomer_shift_mm_per_s": -1.03, "quadrupole_splitting_mm_per_s": 1.57, "Vzz_1e21_V_per_m2": 10.1, "asymmetry": 0.25, "Vzz_axis": "along c"}, "Ir2": {"isomer_shift_mm_per_s": -1.25, "quadrupole_splitting_mm_per_s": 0.1}, "Ir3": {"isomer_shift_mm_per_s": -1.17, "quadrupole_splitting_mm_per_s": -1.31, "Vzz_1e21_V_per_m2": -8.48, "asymmetry": 0.01, "Vzz_axis": "along c"}}, "mean_isomer_shift_mm_per_s": -1.15}, "structure": {"cell": {"a": 4.257, "b": 12.779, "c": 6.023}, "sites": [["Ru", "4i", 0, 0.3349, 0], ["Ir", "2a", 0, 0, 0], ["Ir", "2d", 0, 0, 0.5], ["Ir", "4j", 0, 0.3348, 0.5], ["Ga", "4l", 0, 0.5, 0.2454], ["Ga", "8n", 0, 0.1688, 0.2433]], "relaxed_in": "r²SCAN", "starting_structure": "a calculated one from the Alexandria database"}, "ground_state": {"method": "r²SCAN", "program": "dft", "energy_above_hull_meV_per_atom": 4, "magnetic_order": "none"}, "notes_on_the_results": {"notes": ["The parameters are for atoms at rest. Velocities are for the γ ray of 73 keV. The splitting has the sign of eQVzz, for the ground level's tabulated quadrupole moment Q of +751 mb (Stone, IAEA, INDC(NDS)-0833, 2021). A site's number counts its element's sites in the structure's order.", "At Ir1, a coarser mesh of k-points changes the quadrupole splitting by 0.14 mm/s.", "At Ir2, a coarser mesh of k-points changes the quadrupole splitting by 0.05 mm/s.", "So its gradient, in 10²¹ V/m², isn't given as a value: Vzz = +0.59 along c and η = 0.81.", "By Löwdin's projections in the DFT code, Ir1's d orbitals hold 8.14 electrons, and dxy + dx²−y² − (dxz + dyz)/2 − dz² is +0.03, with z along the axis of Vzz; Ir2's d orbitals hold 8.13 electrons, and dxy + dx²−y² − (dxz + dyz)/2 − dz² is 0.00, with z along the axis of Vzz; Ir3's d orbitals hold 8.13 electrons, and dxy + dx²−y² − (dxz + dyz)/2 − dz² is −0.01, with z along the axis of Vzz. These counts move charge from anions to cations, so they compare only between sites with like neighbours, and to about 0.03 electron. A positive imbalance makes Vzz more positive, but uneven p orbitals, which aren't counted, often outweigh it.", "The isomer shift is against Ir metal, from the density at the nucleus by a straight line that is fitted to the measured shifts of 7 sites. So few sites make the known error itself unsure, and five of them are complex ions, which we calculated in salts of our own choice."]}, "run_times": {"this_property": ["r²SCAN single point with electric field gradients (12 atoms, 1,152 k-points): 98 s on 4 vCPUs (Intel Xeon).", "r²SCAN single point with electric field gradients on a coarser k-mesh as a check (12 atoms, 540 k-points): 46 s on 4 vCPUs (Intel Xeon).", "r²SCAN single point (12 atoms, 540 k-points): 40 s on 4 vCPUs (AMD EPYC).", "Together these used 12 vCPU-minutes."]}}